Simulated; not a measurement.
{"formula": "YAuSi2", "space_group": "P2_1/m", "property": "electric field gradients and quadrupole couplings", "method": {"name": "r²SCAN", "program": "dft", "known_error": "These runs use's own PAW data, which differ from the ground state's."}, "notes": ["The gradients are for atoms at rest. Vzz is the tensor's principal value of largest size. A coupling is the size of eQVzz/h, for the isotope's tabulated quadrupole moment Q (Stone, IAEA, INDC(NDS)-0833, 2021). A site's number counts its element's sites in the structure's order.", "Spin–orbit coupling is left out, which can move the gradients at and beside Au. In our tests it moved some heavy elements' by next to nothing, and Bi's in Bi₂Se₃ by over half."], "caution": "Some of these results are doubtful; see the notes after them.", "structure": {"cell": {"a": 4.139, "b": 4.095, "c": 9.071, "beta": 100.05}, "sites": [["Y", "2e", 0.0637, 0.25, 0.1863], ["Au", "2e", 0.3992, 0.25, 0.6673], ["Si", "2e", 0.4871, 0.25, 0.9364], ["Si", "2e", 0.8135, 0.25, 0.5016]], "relaxed_in": "r²SCAN", "starting_structure": "a calculated one from the Alexandria database"}, "values": {"sites": {"Y": {"Vzz_1e21_V_per_m2": 1.13, "asymmetry": 0.65}, "Au": {"Vzz_1e21_V_per_m2": -16.8, "asymmetry": 0.82, "Vzz_axis": "at 39° to its shortest bond (to Si)", "isotope": "197Au", "quadrupole_coupling_size_MHz": 222, "highest_NQR_line_MHz": 123}, "Si1": {"Vzz_1e21_V_per_m2": 2.35, "asymmetry": 0.51}, "Si2": {"Vzz_1e21_V_per_m2": -3.87, "asymmetry": 0.05}}}, "ground_state": {"method": "r²SCAN", "program": "dft", "energy_above_hull_meV_per_atom": 95, "magnetic_order": "none"}, "notes_on_the_results": {"notes": ["By Löwdin's projections in the DFT code, Au's d orbitals hold 9.52 electrons, and dxy + dx²−y² − (dxz + dyz)/2 − dz² is 0.00, with z along the axis of Vzz. These counts move charge from anions to cations, so they compare only between sites with like neighbours, and to about 0.03 electron. A positive imbalance makes Vzz more positive, but uneven p orbitals, which aren't counted, often outweigh it.", "The gradient at Au is less sure than the known error says. Those of linear gold(I) were 11 to 38% too small, and those of square-planar gold(III) up to 1.9 mm/s off, most of all where the measured one is near zero.", "At Y, Si1 and Si2, a coarser mesh of k-points may change the gradient by up to a quarter, or by 0.04 × 10²¹ V/m² where it is small.", "Where the asymmetry is near 1, Vzz's sign and axis say little."]}, "run_times": {"this_property": ["r²SCAN single point with electric field gradients (8 atoms, 2,688 k-points): 3.2 min on 4 vCPUs (Intel Xeon).", "r²SCAN single point with electric field gradients on a coarser k-mesh as a check (8 atoms, 1,200 k-points): 2.0 min on 4 vCPUs (Intel Xeon).", "r²SCAN single point (8 atoms, 576 k-points): 10 s on 16 vCPUs (Intel Xeon).", "Together these used 23 vCPU-minutes."]}}